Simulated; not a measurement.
{"formula": "RbCa(NH2)3", "space_group": "C2/c", "property": "electronic permittivity and Born charges", "method": {"name": "HSE06 perturbation theory, with the ions held, on the structure from r²SCAN", "program": "dft", "known_error": "In our tests of HSE06 on 19 crystals without moments, the electronic permittivity was typically 2% from the measured one, and at worst 35% too low, but no tested crystal was molecular or hydrogen-bonded."}, "notes": ["The indices and the reflectance, at normal incidence, hold well below the gap and above the vibrations, and the polarisability is by Clausius and Mossotti's relation. A single permittivity is a mean over directions, and the single index and the reflectance follow from the mean electronic permittivity. The principal indices are listed lowest first, and the birefringence is their spread.", "Tensors have x along a and y in the plane of a and b, and a Born tensor is that of the atom at its site's listed position, with a row for each direction of the field. An element's sites are numbered in the structure's order.", "The structure's stability wasn't tested in HSE06.", "The remaining notes are on the crystal's structure and ground state.", "The gap in r²SCAN is typically 20 to 30% too narrow, by our tests."], "structure": {"cell": {"a": 7.096, "b": 11.754, "c": 6.621, "beta": 110.56}, "sites": [["Rb", "4e", 0, 0.2891, 0.25], ["Ca", "4a", 0, 0, 0], ["N", "4e", 0, 0.8399, 0.25], ["N", "8f", 0.2489, 0.0741, 0.3434], ["H", "8f", 0.1156, 0.2146, 0.8237], ["H", "8f", 0.1634, 0.367, 0.6948], ["H", "8f", 0.1519, 0.4916, 0.6017]], "relaxed_in": "r²SCAN", "starting_structure": "a measured one from the Crystallography Open Database"}, "values": {"electronic_permittivity": 2.61, "refractive_index": 1.62, "principal_refractive_indices": [1.588, 1.593, 1.668], "birefringence": 0.081, "reflectance_below_the_gap": 0.056, "electronic_polarisability_Å3_per_formula_unit": 10.8, "electronic_permittivity_tensor": [[2.55, 0, -0.08], [0, 2.54, 0], [-0.08, 0, 2.75]], "born_charges_e": [{"site": "Rb", "mean": 1.2, "tensor": [[1.14, 0, 0.11], [0, 1.33, 0], [0.11, 0, 1.13]]}, {"site": "Ca", "mean": 2.13, "tensor": [[2.05, -0.07, -0.2], [-0.09, 1.98, -0.01], [-0.2, -0.01, 2.36]]}, {"site": "N1", "mean": -1.25, "tensor": [[-1.07, 0, 0.45], [0, -1.14, 0], [0.4, 0, -1.53]]}, {"site": "N2", "mean": -1.31, "tensor": [[-1.13, -0.12, -0.01], [-0.09, -1.13, -0.21], [0.04, -0.2, -1.68]]}, {"site": "H1", "mean": 0.07, "tensor": [[0.07, -0.16, -0.19], [-0.18, -0.05, -0.15], [-0.16, -0.14, 0.19]]}, {"site": "H2", "mean": 0.11, "tensor": [[-0.05, -0.11, 0.04], [-0.18, 0.13, 0.07], [0.04, 0.08, 0.24]]}, {"site": "H3", "mean": 0.09, "tensor": [[0.05, 0.15, -0.04], [0.16, -0.03, 0.1], [-0.07, 0.11, 0.26]]}]}, "ground_state": {"method": "r²SCAN", "program": "dft", "energy_above_hull_meV_per_atom": 0, "magnetic_order": "none"}, "run_times": {"this_property": ["HSE06 single point (22 atoms, 3×3×3 k-mesh): 8 s on 16 vCPUs (AMD EPYC).", "HSE06 DFPT permittivity and Born charges with their ground state (22 atoms, 3×3×3 k-mesh, further k-points of its own for the field's response): 98 s on 16 vCPUs (Intel Xeon).", "Together these used 28 vCPU-minutes."]}}